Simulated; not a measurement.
{"formula": "AlO(OH)", "space_group": "Pmn2_1", "property": "refractive index and optical absorption", "method": {"name": "r²SCAN by independent particles, moved to HSE06's gap, without excitons, local fields, phonons or spin–orbit coupling", "program": "dft", "known_error": "In our tests on 54 crystals with direct gaps over 1.2 eV, it missed the refractive index measured below the gap by 3% on average, while Abbe numbers were about a quarter too high, and absorption near the edge was often only half the measured."}, "notes": ["The onsets share the error of HSE06's gap. In our tests on 19 crystals other than halides to which it gave over 6 eV, HSE06 missed the measured gap, mostly an edge of absorption, by 0.65 eV on average, and was usually too narrow.", "The remaining notes are on the crystal's structure and ground state.", "The measured crystal that matches it was made under high pressure, and may be only metastable at normal pressure.", "A real form can lie above another if it is made at high pressure or temperature. DFT can also misrank two forms, as r²SCAN puts rutile above anatase, and hcp Co above bcc.", "The gap in r²SCAN is typically 20 to 30% too narrow, by our tests."], "structure": {"cell": {"a": 2.832, "b": 4.226, "c": 4.715}, "sites": [["Al", "2a", 0, 0.2235, 0], ["O", "2a", 0, 0.0008, 0.3413], ["O", "2a", 0, 0.5009, 0.6454], ["H", "2a", 0, 0.3068, 0.5176]], "relaxed_in": "r²SCAN", "starting_structure": "a measured one from the Crystallography Open Database"}, "values": {"refractive_index_at_long_wavelengths": 1.69, "electronic_permittivity": 2.87, "refractive_index_at_589_nm": 1.71, "refractive_index_at_589_nm_by_polarisation": {"along a": 1.68, "along b": 1.73, "along c": 1.7}, "birefringence_at_long_wavelengths": 0.055, "birefringence_at_589_nm": 0.056, "abbe_number": 96, "onset_of_direct_absorption_at_1_per_μm_eV": 7.92, "onset_above_band_gap_eV": 0.06, "onset_of_direct_absorption_at_10_per_μm_eV": 8.76, "direct_absorption_at_589_nm_per_μm": 0, "efficiency_of_an_ideal_solar_cell_0.5_μm_thick_by_direct_absorption_percent": 0.0}, "measured": ["Measured on AlO(OH) (boehmite, Cmcm): refractive index 1.65 (at 589 nm).", "Measured on AlOOH (boehmite, Cmcm): refractive index 1.66 (at 589 nm, average over directions).", "Measured on AlO(OH) (phase not stated): refractive index 1.65 (at 589 nm, mean index; made by steam hydration of Al2O3; neither diaspore nor boehmite).", "Measured on AlO(OH) (boehmite, Cmcm): refractive index 1.65 (at 589 nm, single listed value).", "Measured on AlOOH (boehmite, Cmcm): refractive index 1.66 (average index).", "Measured on AlO(OH) (diaspore, Pnma): size of the birefringence 0.048 (at 589 nm, gamma minus alpha).", "Measured on AlO(OH) (diaspore, Pnma): size of the birefringence 0.048 (single crystal, at 589 nm)."], "ground_state": {"method": "r²SCAN", "program": "dft", "energy_above_hull_meV_per_atom": 26, "magnetic_order": "none"}, "notes_on_the_results": {"notes": ["Every transition is moved up by 1.00 eV, which makes the least direct gap 7.86 eV, as in HSE06. That is also its band gap.", "The transition across r²SCAN's least direct gap, at Γ, is allowed: its Kane energy 2|p|²/m is 3.89 eV, as a mean over polarisations (0.00 along a, 0.00 along b and 12 along c).", "Some polarisation reaches 1 per μm at 7.87 eV, and at 8.46 eV all of them do, a spread of 0.60 eV. By axis, it is first reached at 8.46 eV along a, 8.14 eV along b and 7.87 eV along c.", "Up to 15 eV, the mean ε₂, smoothed by 0.1 eV, has a peak of 4.3 at 13.6 eV.", "The remaining notes are on the crystal's structure and ground state.", "The crystal lies 26 meV per atom above another structure of this formula, a measured one (COD 9005758) in space group Pnma."]}, "run_times": {"this_property": ["HSE06 single point with band energies (8 atoms, 108 k-points, bands at 2 k-points): 7 s on 16 vCPUs (AMD EPYC).", "r²SCAN single point with independent-particle optics (8 atoms, 280 k-points, 140-point k-mesh for the optics, 35 bands, k·p interpolation between the k-points): 15 s on 4 vCPUs (AMD EPYC).", "r²SCAN single point with independent-particle optics (8 atoms, 280 k-points, 1 k-point for the optics, 14 empty bands): 6 s on 4 vCPUs (AMD EPYC).", "Together these used 3.3 vCPU-minutes."]}}